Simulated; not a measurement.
{"formula": "LaIrSb", "space_group": "P-62m", "property": "Mössbauer parameters", "of": {"nucleus": "193Ir"}, "method": {"name": "r²SCAN", "program": "dft", "known_error": "These runs use's own PAW data, which differ from the ground state's."}, "notes": ["Spin–orbit coupling is left out, which can move the gradients at and beside Ir and Sb. In our tests it moved some heavy elements' by next to nothing, and Bi's in Bi₂Se₃ by over half."], "caution": "The crystal's structure or ground state is in some doubt; see the notes after the results.", "structure": {"cell": {"a": 7.542, "c": 4.238}, "sites": [["La", "3f", 0.4068, 0, 0], ["Ir", "1a", 0, 0, 0], ["Ir", "2d", "1/3", "2/3", 0.5], ["Sb", "3g", 0.739, 0, 0.5]], "relaxed_in": "r²SCAN", "starting_structure": "a calculated one from the Open Quantum Materials Database"}, "values": {"sites": {"Ir1": {"isomer_shift_mm_per_s": -0.44, "quadrupole_splitting_mm_per_s": 2.23, "Vzz_1e21_V_per_m2": 14.5, "asymmetry": 0, "Vzz_axis": "along c"}, "Ir2": {"isomer_shift_mm_per_s": 0.24, "quadrupole_splitting_mm_per_s": 5.81, "Vzz_1e21_V_per_m2": 37.6, "asymmetry": 0, "Vzz_axis": "along c"}}, "mean_isomer_shift_mm_per_s": 0.02}, "ground_state": {"method": "r²SCAN", "program": "dft", "energy_above_hull_meV_per_atom": 108, "magnetic_order": "none"}, "notes_on_the_results": {"notes": ["The parameters are for atoms at rest. Velocities are for the γ ray of 73 keV. The splitting has the sign of eQVzz, for the ground level's tabulated quadrupole moment Q of +751 mb (Stone, IAEA, INDC(NDS)-0833, 2021). A site's number counts its element's sites in the structure's order.", "By Löwdin's projections in the DFT code, Ir1's d orbitals hold 8.09 electrons, and dxy + dx²−y² − (dxz + dyz)/2 − dz² is +0.21, with z along the axis of Vzz; Ir2's d orbitals hold 8.21 electrons, and dxy + dx²−y² − (dxz + dyz)/2 − dz² is +0.04, with z along the axis of Vzz. These counts move charge from anions to cations, so they compare only between sites with like neighbours, and to about 0.03 electron. A positive imbalance makes Vzz more positive, but uneven p orbitals, which aren't counted, often outweigh it.", "The isomer shift is against Ir metal, from the density at the nucleus by a straight line that is fitted to the measured shifts of 7 sites. So few sites make the known error itself unsure, and five of them are complex ions, which we calculated in salts of our own choice.", "The remaining notes are on the crystal's structure and ground state.", "Another structure of this formula, one from the Materials Project in space group Pnma, lies 66 meV per atom below the crystal."]}, "run_times": {"this_property": ["r²SCAN single point with electric field gradients (9 atoms, 2,299 k-points): 1.9 min on 4 vCPUs (Intel Xeon).", "r²SCAN single point with electric field gradients on a coarser k-mesh as a check (9 atoms, 1,215 k-points): 2.1 min on 4 vCPUs (Intel Xeon).", "r²SCAN single point (9 atoms, 588 k-points): 54 s on 4 vCPUs (Intel Xeon).", "Together these used 20 vCPU-minutes."]}}